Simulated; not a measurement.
{"formula": "Hf5MnSn2", "space_group": "I4/mcm", "property": "relaxed structure and formation energy", "method": {"name": "r²SCAN", "program": "dft", "known_error": "On magnetic metals in our tests, it missed measured formation enthalpies by 0.08 eV per atom and volumes by 2% on average. Its competing phases and elements may have used any of our builds. Put on one zero, their energies agreed within 0.13 meV per atom in nine of ten, but about one magnetic run in fifty ended in another state."}, "notes": ["A learned potential took the relaxation's first steps, and DFT finished it. No distortion of lower symmetry was looked for, except any that an order of spins or orbitals brings, so the crystal may be unstable against one.", "The values with spin–orbit coupling rest on a further run, with no atom moved and the spins started along c. All the others leave it out.", "The hull is built from a list of measured and predicted phases of these elements, in the same method. Most of those were relaxed by a learned potential and then loosely by DFT, which in a few left the potential's cell as it was.", "In our tests the cohesive energies of 22 transition metals missed by 0.4 eV per atom on average, and a compound carries its elements' errors in proportion.", "The states at the Fermi level are averaged over about 0.1 eV.", "A label such as Hf1 counts that element's sites, in the structure's order.", "Our list of phases has no other structure of this formula, so none was compared.", "r²SCAN puts grey tin, the reference for Sn, about 0.1 eV per atom too far below white tin, the metal (against the real difference in Mehl et al., arXiv:2010.07168). So a metal's formation energy can be about 0.1 eV too high for each Sn atom, as our fit to measured intermetallics also finds, with a wide scatter. That changes its energy above the hull only where elemental Sn is a competing phase.", "r²SCAN can give a metal moments that are too large, or that the real one lacks, and can choose the wrong order."], "caution": "Some of these results are doubtful; see the notes after them.", "structure": {"cell": {"a": 11.051, "c": 5.482}, "sites": [["Hf", "4b", 0, 0.5, 0.25], ["Hf", "16k", 0.0732, 0.2022, 0], ["Mn", "4a", 0, 0, 0.25], ["Sn", "8h", 0.1636, 0.6636, 0]], "relaxed_in": "r²SCAN", "before_relaxation": {"source": "a guess, made by putting other elements into another crystal's structure, and relaxing or resizing it with learned potentials", "space_group": "I4/mcm", "cell": {"a": 11.014, "c": 5.45}, "sites": [["Hf", "4b", 0, 0.5, 0.25], ["Hf", "16k", 0.0739, 0.2039, 0], ["Mn", "4a", 0, 0, 0.25], ["Sn", "8h", 0.1638, 0.6638, 0]]}}, "values": {"formation_energy_eV_per_atom": -0.34, "energy_above_hull_meV_per_atom": 0, "cohesive_energy_eV_per_atom": 5.54, "band_gap_eV": 0.0, "states_at_fermi_level_per_eV_per_atom": 0.59, "unenhanced_sommerfeld_coefficient_mJ_per_K2_per_mol_of_atoms": 1.38, "density_g_per_cm3": 11.75, "volume_Å3_per_atom": 20.92, "magnetic_order": "ferrimagnetic", "kind_of_order_is_decided_in_this_method": false, "net_moment_μB_per_formula_unit": 0.54, "formation_energy_with_spin_orbit_eV_per_atom": -0.344, "band_gap_with_spin_orbit_eV": 0.0, "states_at_fermi_level_with_spin_orbit_per_eV_per_atom": 0.59, "dimensions_of_bonding": 3, "is_polar": false, "nearest_neighbours_Å": {"Hf–Hf": 2.74, "Hf–Mn": 2.74, "Mn–Mn": 2.74, "Hf–Sn": 2.9}, "neighbours": {"Hf1": "10 Hf (2 at 2.74 and 8 at 3.66 Å) and 4 Sn at 2.90 Å", "Hf2": "2 Mn at 2.74 Å, 4 Sn (1 at 2.94, 1 at 3.01 and 2 at 3.27 Å) and 9 Hf at 3.18 to 3.66 Å", "Mn": "2 Mn at 2.74 Å and 8 Hf at 2.74 Å", "Sn": "10 Hf at 2.90 to 3.27 Å"}, "shortest_distances_of_other_pairs_Å": {"Sn–Sn": 3.85}, "lowest_mixture_of_other_formulas": [{"formula": "Hf6MnSn2", "space_group": "P-62m", "share_of_atoms": 0.606, "formation_energy_eV_per_atom": -0.297, "structure_is_from": "OQMD"}, {"formula": "Hf5Sn3", "space_group": "P6_3/mcm", "share_of_atoms": 0.308, "formation_energy_eV_per_atom": -0.433, "structure_is_from": "the Materials Project"}, {"formula": "HfMn2", "space_group": "P6_3/mmc", "share_of_atoms": 0.086, "formation_energy_eV_per_atom": -0.192, "structure_is_from": "the Materials Project"}], "energy_above_that_mixture_meV_per_atom": -10}, "notes_on_the_results": {"notes": ["The formation energy is relative to hcp Hf, antiferromagnetic δ-Mn (lower in r²SCAN than its usual form) and grey Sn.", "The relaxed crystal is itself among the listed phases, one built by analogy with a form of Hf₅MnSb₂.", "The magnetic order is undecided, since the lowest states are too close to rank with confidence."]}, "run_times": {"relaxation_and_ground_state": ["The learned potential PET-OMat, first guess at the structure, which DFT may not use (16 atoms): 9 s on 4 vCPUs (AMD EPYC).", "r²SCAN single point, 3 runs (16 atoms): from 18 s (160 k-points, light settings) to 84 s (24 k-points, spin-polarised) on 4 vCPUs, summing to 2.2 min.", "r²SCAN single point, 15 runs (spin-polarised): from 26 s (16 atoms, 160 k-points, light settings) to 6.0 min (64 atoms, 80 k-points) on 16 vCPUs, summing to 23 min.", "r²SCAN relaxation (16 atoms, 160 k-points, spin-polarised, 5 steps): 53 s on 16 vCPUs (Intel Xeon).", "r²SCAN single point, 2 runs (16 atoms, spin-polarised, light settings): 69 s (81 k-points) and 80 s (96 k-points) on 4 vCPUs (AMD EPYC).", "r²SCAN single point (16 atoms, 6×6×6 k-mesh, spin-polarised, light settings): 87 s on 16 vCPUs (Intel Xeon).", "r²SCAN single point with band energies (16 atoms, 320 k-points, bands at 82 k-points, spin-polarised): 77 s on 16 vCPUs (Intel Xeon).", "r²SCAN single point with density of states (16 atoms, 81 k-points, 648-point k-mesh for the density of states, spin-polarised): 47 s on 16 vCPUs (Intel Xeon).", "r²SCAN+SOC single point with density of states (16 atoms, 81 k-points, 648-point k-mesh for the density of states): 2.7 min on 16 vCPUs (Intel Xeon).", "Together these used 8.4 vCPU-hours."]}}